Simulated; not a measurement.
{"fragment": "CH3CH2I", "formula": "C2H5I", "covered_by": "PhMe*, 2 in the cell, or 1.1 a nm²", "abbreviations": {"PhMe": "toluene, C7H8"}, "face": "Mo(110)", "about": "Part of a network of reactions for the thermal atomic layer deposition of Mo on itself. The slab was cut from the crystal at rev-vdW-DF2's lattice (a = 3.149 Å), and is 6.7 Å thick, with its lowest 50% of atoms held. In rev-vdW-DF2's tests of this slab with Cl, CO and an adatom, a finer k-mesh than the energies' moved an energy of adsorption by up to 0.03 eV (1.5%), a wider cell (where the site was the same) by 0.02 eV (0.8%), and more held layers by 0.02 eV (0.9%), where the percentages are of those energies' mean size. ", "method": "Plane-wave PAW DFT in our DFT code. rev-vdW-DF2 made the structures and vibrations, from starts that learned potentials proposed, and r²SCAN+rVV10, optB88-vdW and RPBE are single points on those structures. optB88-vdW is close kin to rev-vdW-DF2, so their agreement shows little. RPBE has no dispersion, so it binds large fragments too weakly, to the slab and to each other. A star marks what is adsorbed. Energies are electronic, with no zero-point energy unless they say so. PET-MAD ran with D3 dispersion. The slab is Mo100, with its lowest 50 atoms held, in a cell of 1.75 nm² by 25 Å, with a dipole correction. Its k-mesh is 2×2 shifted for structures and 3×3 for energies, which are extrapolated from a Gaussian smearing of 0.2 eV. Each energy had a search for lower electronic states. rev-vdW-DF2's also tested for a magnet, and the other methods have spin only where it found one. In a bond or a structure the slab's atoms are marked (s) and the layer's (l), and z is from the slab's highest atom under the layer alone. Atoms count as bonded within 1.22 times the sum of their covalent radii plus 0.1 Å, and hollows of different stacking aren't told apart. Wavenumbers are with the slab held still, so by the reduced mass the stretch of a bond to one of its atoms is too low, by up to about half where that atom is much the lighter. The layer is held still too, so the stretch of a heavy atom's bond to one of its light atoms can be several times too low. The layer's copies are spectators, and whatever the equation names is added to them. Every structure has that same count, which stay whole on the slab but are arranged anew, and its energy is taken against the layer alone, as its own search arranged it, which needn't be the lowest way. What is added can squeeze the spectators into the rest of a small cell, which can cost more than on a wide face at this coverage. Only a metal atom that is added, bare or in a complex, may bond to spectators, and not if one of its ligands is their like. Any other bond to one counts as another species, and so as another step. Whether such a layer would form, or last at a process's temperature, isn't tested here.", "the_layer_alone_in_rev-vdW-DF2": {"copies_by_their_bonds": {"C to 1 Mo (×3); C to 2 Mo (×2); C to 3 Mo": 2}}, "known_errors": ["Against 9 binding energies of H, O and small molecules on Ru, Rh and Ir, derived from measurements, the mean absolute error was 0.33 eV (29% of the mean size) in rev-vdW-DF2, 0.49 (43%) in r²SCAN+rVV10, 0.33 (29%) in optB88-vdW and 0.29 (25%) in RPBE. In rev-vdW-DF2, all of them were too strong. RPBE's error is mostly that of NH₃ and two alkanes, which it binds too weakly or not at all. In rev-vdW-DF2, 7 differences between them of over 0.2 eV (0.61 on average) were 25% off, and 100% had the right sign. So rev-vdW-DF2 missed our pass mark (0.2 eV and 25%, with differences under 50% off and 85% right in sign). Trends between faces are barely tested. No measured case had a halogen, a precursor or a large ligand, or was on Mo or a compound.", "That check is of clean faces. Among spectators only two values were checked, water's binding among O on Ru and CO's barrier to burning among O on Rh (with 0.44 of a layer, against the measured 0.5), and the mean absolute error was 0.18 eV (20% of the mean size) in rev-vdW-DF2, 0.33 (37%) in r²SCAN+rVV10, 0.18 (21%) in optB88-vdW and 0.27 (30%) in RPBE. These are too few for a pass.", "A lower arrangement may exist. A fragment that is no step's reactant has seldom had such a start.", "Of 161 random states and tops on covered faces, a search twice as long from another seed found one lower by over 0.1 eV for 29 (18%), by 1.12 eV at most, and only a higher one for 25. It found one for 1 of the 2 that had none.", "In 14 random cases with no spin in the narrower cells, VASP's r²SCAN+rVV10 gave the saddles' heights over their two ends within 0.008 eV of this program's on average (1.0% of their mean size), and 0.04 eV at worst."], "search": "The learned potential PET-MAD relaxed 73 starts, and then 32 changes to the lowest. Some were set aside, as it broke up (1 start). Another learned potential relaxed the lowest again. DFT relaxed 4 of the proposed structures.", "reaction": "CH3CH2I(g) → CH3CH2I*", "its_energy_eV": {"covered": {"rev-vdW-DF2": -1.31, "r²SCAN+rVV10": -1.43, "optB88-vdW": -1.33, "RPBE": -0.41, "range": "1.02 eV, 91% of their mean size (0.12 eV without RPBE)", "signs": "agree"}, "clean": {"rev-vdW-DF2": -1.41, "r²SCAN+rVV10": -1.55, "optB88-vdW": -1.41, "RPBE": -0.56}}, "rise_from_the_clean_face_eV": {"rev-vdW-DF2": 0.1, "r²SCAN+rVV10": 0.12, "optB88-vdW": 0.08, "RPBE": 0.15, "range": "0.07 eV, 62% of their mean size (0.04 eV without RPBE)", "signs": "agree"}, "in_rev-vdW-DF2": {"bonded": "I to 2 Mo", "bonded_on_the_clean_face": "I to 2 Mo", "bonds_to_the_slab_Å": {"I8–Mo(s)": [2.79, 2.84]}, "own_bonds_Å": {"C1–H2": 1.1, "C1–H3": 1.1, "C1–H4": 1.1, "C1–C5": 1.5, "C5–H6": 1.1, "C5–H7": 1.1, "C5–I8": 2.31}, "bader_charge_e": -0.15, "bader_charges_e": {"C1": 0.03, "H2": -0.0, "H3": 0.01, "H4": 0.01, "C5": -0.14, "H6": 0.02, "H7": 0.03, "I8": -0.1}, "work_function_eV": {"the_layer_alone": 3.99, "with_it": 3.66}, "wavenumbers_cm-1": "38 42 58 66 97 116 204 230 344 697 882 916 1019 1101 1193 1351 1404 1424 1425 2899 2933 2953 2993 3035", "to_the_nearest_spectators_Å": ["I8–H(l) 3.28", "I8–H(l) 4.28"], "structure_Å": "C1 0.00 0.00 3.83; H2 -0.84 0.22 4.51; H3 0.93 0.35 4.32; H4 -0.13 0.59 2.91; C5 0.10 -1.47 3.52; H6 0.12 -2.13 4.40; H7 0.89 -1.73 2.80; I8 -1.76 -2.17 2.36; Mo(s) -1.98 -0.82 -0.08; Mo(s) -1.00 -3.44 -0.07; H(l) -4.61 -3.73 2.86; H(l) -3.16 1.86 2.15"}, "notes": ["Some of the clean face's values are from a cell of another width."], "run_times": ["a search for a fragment's layers with the learned potential PET-MAD (175 atoms): 1,630 s on 16 vCPUs (AMD EPYC).", "anneals by molecular dynamics, and relaxations with a learned potential, and not DFT (130 atoms): 56 s on one shared H100.", "relaxations with a learned potential, and not DFT, 2 runs (130 to 138 atoms): 1 to 2 s each on one shared H100.", "rev-vdW-DF2 relaxation of a slab in our DFT code, 8 runs (130 to 138 atoms): 280 to 1,118 s each on 16 vCPUs (AMD EPYC, Intel Xeon).", "rev-vdW-DF2 single point on a slab in our DFT code, with a search for lower electronic states, 4 runs (130 to 138 atoms): 67 to 2,094 s each on 16 vCPUs (AMD EPYC, Intel Xeon).", "a search for a fragment's poses with the learned potential PET-MAD (108 atoms): 541 s on 16 vCPUs (AMD EPYC).", "a search for a fragment's poses among spectators with the learned potential PET-MAD (138 atoms): 365 s on 16 vCPUs (AMD EPYC).", "r²SCAN+rVV10 single point on a slab in our DFT code, with a search for lower electronic states, 2 runs (130 to 138 atoms): 367 to 475 s each on 16 vCPUs (AMD EPYC, Intel Xeon).", "optB88-vdW single point on a slab in our DFT code, with a search for lower electronic states, 2 runs (130 to 138 atoms): 108 to 109 s each on 16 vCPUs (AMD EPYC).", "RPBE single point on a slab in our DFT code, with a search for lower electronic states, 2 runs (130 to 138 atoms): 97 to 120 s each on 16 vCPUs (AMD EPYC, Intel Xeon).", "rev-vdW-DF2 force constants of an adsorbate by finite differences in our DFT code, 2 runs (138 atoms): 1,267 to 2,080 s each on 16 vCPUs (Intel Xeon)."]}